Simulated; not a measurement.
{"formula": "Eu2VO4(SO4)", "space_group": "I-4m2", "property": "orbital make-up of the electronic states", "method": {"name": "r²SCAN, with Löwdin's projections of the states", "program": "our DFT code", "known_error": "In our tests on 61 crystals, our DFT code and VASP agreed within 0.05 eV on a centre and 1 point on a share nine times in ten, but another choice of orbitals often changes a share by 10 to 60% of itself, and typically moves a centre by 0.1 eV, or by 0.3 for an early metal's d and 0.7 for a metal's p."}, "notes": ["Our DFT code projects the states on free atoms' orbitals, made orthogonal by Löwdin's method, and our own script averages over energy, so counts and shares are approximate.", "A shell's centre is the mean energy of the middle 80% of its filled states, over all its element's atoms, and its marks are the means around their 10% and 90% points. Its count includes its share of the bonds, so a formally empty shell has one too.", "What a shell has below the lowest energy that is counted, as in the 2s bands of N, O and F, is left out, so its count can be short.", "Energies are from the Fermi level, and states are counted down to −12 eV. A shell may have gaps between its marks, so its centre is a mean and needn't be a level. Weight in a distant band can pull a mark far out, and the centre too.", "Densities of states are of both spins, and are converged to about 5%, except beside narrow peaks and in dips. Those at the Fermi level are averaged over about 0.1 eV, so beside a steep edge they take in its tail.", "The rest of the states lies in shells that aren't named, such as most elements' outer s, or in no orbital, as between the atoms. Most metals' empty p shells aren't projected on, so their neighbours' counts and shares take in part of that weight.", "The d shell of Eu is wide enough to take in part of the neighbours' states, so its weight in the filled states and at the Fermi level can be too high.", "These states are calculated without spin–orbit coupling, which would split Eu 4f.", "The remaining notes are on the crystal's structure and ground state.", "r²SCAN can make the volume of a compound of divalent Eu 5% too small. It also binds trivalent Eu too weakly, by about 0.6 eV for each Eu atom beyond its usual error, in our test against measurement.", "r²SCAN can choose the wrong magnetic order in a metal."], "caution": "The crystal's structure or ground state is in some doubt; see the notes after the results.", "structure": {"cell": {"a": 7.283, "c": 6.338}, "sites": [["Eu", "2a", 0, 0, 0], ["Eu", "2c", 0, 0.5, 0.25], ["V", "2b", 0, 0, 0.5], ["S", "2d", 0, 0.5, 0.75], ["O", "8i", 0.1817, 0, 0.6715], ["O", "8i", 0.3374, 0, 0.1096]], "relaxed_in": "r²SCAN", "starting_structure": "a calculated one, made by putting other elements into a structure from the Materials Project or the Crystallography Open Database and relaxing it with the learned potential PET-OMat"}, "values": {"filled_shells": {"Eu 5d": {"electrons_per_atom": 1.0, "centre_eV": -5.25, "lower_mark_eV": -9.0, "upper_mark_eV": -3.4}, "Eu 4f": {"electrons_per_atom": 6.6, "centre_eV": -0.65, "lower_mark_eV": -1.1, "upper_mark_eV": -0.2}, "V 3d": {"electrons_per_atom": 2.9, "centre_eV": -5.2, "lower_mark_eV": -5.9, "upper_mark_eV": -4.4}, "S 3p": {"electrons_per_atom": 1.2, "centre_eV": -9.05, "lower_mark_eV": -9.2, "upper_mark_eV": -7.5}, "O 2p": {"electrons_per_atom": 4.8, "centre_eV": -4.72, "lower_mark_eV": -7.9, "upper_mark_eV": -3.0}}, "states_at_the_fermi_level_per_eV_per_atom": 0.89, "mean_states_per_eV_per_atom_in_ranges_from_the_fermi_level": {"−1.5 to 0 eV": 0.73, "−0.3 to 0 eV": 0.3, "0 to 0.3 eV": 0.25, "0 to 1.5 eV": 0.052}, "shares_at_the_fermi_level_percent": {"Eu 4f": 97, "O 2p": 2, "V 3d": 1, "the rest": 1}, "states_at_the_fermi_level_per_eV_per_atom_of_its_element": {"Eu 5d": 0.017, "Eu 4f": 5.18, "V 3d": 0.073, "S 3p": 0.003, "O 2p": 0.023}}, "ground_state": {"method": "r²SCAN", "program": "our DFT code", "energy_above_hull_meV_per_atom": 0, "magnetic_order": "antiferromagnetic"}, "notes_on_the_results": {"notes": ["Within 1.5 eV of the Fermi level the density of states, per eV and atom and averaged over about 0.1 eV, is highest (1.97) at −0.50 eV. It stays above half of that from −0.62 to −0.38 eV. Unaveraged, it is under 0.002, as in a gap or a very light band, from about +0.08 to +1.42 eV.", "The remaining notes are on the crystal's structure and ground state.", "Its Eu has a moment of about 6 μB, which marks it as trivalent, or nearly so. The real trivalent ion has no moment in its ground state, since its orbital moment, which is left out here, cancels its spin. r²SCAN also puts its one empty majority-spin 4f level at or just above the Fermi level, which closes any real gap or makes it far too narrow.", "The ground state's Fermi level lies less than 0.1 eV above a gap of about 0.3 eV, with 2 electrons between them for every 24 atoms, and less than 0.1 eV below a gap of about 1.4 eV, with 2 holes between them for every 24 atoms. r²SCAN puts europium's filled 4f states too high, which often closes a gap. In that functional the crystal's electrons nearly fill whole bands, so the real one may well be a semiconductor."]}, "run_times": {"this_property": ["Our DFT code, r²SCAN single point with density of states (24 atoms, 144 k-points, 1,008-point k-mesh for the density of states, spin-polarised): 27 min on 16 vCPUs (Intel Xeon)."]}}